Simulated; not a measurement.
{"formula": "AgCuHgSiSe4", "space_group": "I-4", "property": "point defect", "of": {"defect": "F on Se's site"}, "method": {"name": "r²SCAN supercell at one k-point, searched from several starting structures in PBEsol, corrected for its size, and set against HSE06's band edges", "program": "VASP 6.6.1, with our DFT code for the band edges and the permittivity, and pydefect 0.10.1 for the correction", "known_error": "Twenty donors' levels were 0.15 eV from measured ones on average, but the seven deeper than 0.1 eV were 0.4 off and the worst 1.4; formation energies were 0.5 eV off for Schottky and Frenkel pairs, nearly all in halides, and a like calculation of neutral oxygen vacancies was 0.8 eV off."}, "notes": ["F₂ is taken as no richer than at 1000 K and 1 bar, and all else is at 0 K.", "The remaining notes are on the crystal's structure and ground state.", "r²SCAN puts Cu's and Ag's filled d levels too high, so such a compound's gap is typically 0.6 to 1.1 eV too narrow, and can close."], "caution": "Some of these results are doubtful; see the notes after them.", "structure": {"cell": {"a": 5.864, "c": 11.209}, "sites": [["Ag", "2a", 0, 0, 0], ["Cu", "2b", 0, 0, 0.5], ["Hg", "2c", 0, 0.5, 0.25], ["Si", "2d", 0, 0.5, 0.75], ["Se", "8g", 0.2034, 0.2641, 0.6251]], "relaxed_in": "r²SCAN", "starting_structure": "a calculated one from the Open Quantum Materials Database"}, "values": {"host_band_gap_eV": 0.85, "stable_charges": [1, -1], "further_charges_may_be_stable": true, "transition_levels": [{"charges": "+1/-1", "above_valence_band_eV": 0.8, "below_conduction_band_eV": 0.05}], "formation_energy_with_fermi_level_at_valence_band_top_eV": {"+1": 0.37, "-1": 1.96}, "formation_energy_with_fermi_level_in_mid_gap_eV": 0.8, "growth_for_these_energies": {"favours_the_defect": "most", "chemical_potentials_from_elements_at_0_K_eV": {"F": -4.11, "Se": -0.54}, "in_equilibrium_with": ["the phases into which the crystal would decompose, in its place", "elemental Hg", "solid SiSe₂ from the Materials Project", "solid Ag₈SiSe₆ from Alexandria", "solid Cu₂HgSiSe₄ from the Materials Project", "solid SiF₄ from the Materials Project"]}}, "ground_state": {"method": "r²SCAN", "program": "our DFT code", "energy_above_hull_meV_per_atom": 8, "magnetic_order": "none"}, "notes_on_the_results": {"notes": ["Charges from +1 to −1 were calculated, in a supercell of 48 atoms whose images lie 10.8 Å apart. There, at one mean-value k-point, away from Γ, VASP relaxed ten defect structures with PBEsol, and then, with r²SCAN, the best at each charge that the defect held. A relaxation stops, often at its first step in the second functional, once it is predicted to gain under 4 meV more in the first or 8 meV in the second, and that gain is counted. One that runs out of steps may have up to 50 meV left. The size correction (after Kumagai and Oba) uses a static permittivity of 11.9 to 18.4 by axis, from our DFT code's perturbation theory with r²SCAN. That functional gives this crystal a direct gap of only 0.17 eV, so the permittivity is a rough one, from a coarse k-mesh that avoids the points of high symmetry.", "Aligned by the mean electrostatic potential, HSE06's valence-band top lies 0.51 eV below r²SCAN's, and its conduction-band bottom 0.17 eV above r²SCAN's, whose gap is 0.17 eV with the supercell's settings. These values leave out spin–orbit coupling, which narrows the ground state's gap by 0.04 eV. Unless it is said below, a deep level stays put while those edges move, so its depth changes by that edge's shift.", "The level (+1/−1) takes more than one electron at once, but there the charge 0 lies 0.05 eV higher by a hydrogen-like estimate, so near that a negative U isn't shown.", "At a charge of +1, it has 1 Si at 1.61 Å, where Se had 1 Si at 2.30 Å, 1 Cu at 2.41 Å, 1 Ag at 2.63 Å and 1 Hg at 2.72 Å (of which 1 Ag is now 3.65 Å away, 1 Cu is now 3.48 Å away and 1 Hg is now 3.68 Å away), and lies 0.8 Å off the site. At a charge of −1, it has 1 Si at 1.61 Å and 1 Hg at 2.65 Å, where Se had 1 Si at 2.30 Å, 1 Cu at 2.41 Å, 1 Ag at 2.63 Å and 1 Hg at 2.72 Å (of which 1 Ag is now 3.39 Å away and 1 Cu is now 3.34 Å away), and lies 1.1 Å off the site, and one Hg atom has moved 1.7 Å towards the defect's site.", "These energies put the crystal 8 meV per atom above its competing phases of other formulas, which is within the functional's error, so it is taken as level with them, which narrows the chemical potentials' range or fixes them.", "The level (+1/−1) lies so near the conduction-band bottom that the charge −1 may not be stable. Only the nearest neighbours are listed, so longer bonds may be left out."]}, "run_times": {"this_property": ["Our DFT code, r²SCAN single point (8 atoms, 4×4×4 k-mesh): 10 s on 4 vCPUs (AMD EPYC).", "Our DFT code, HSE06 single point with band energies, 2 runs (8 atoms, 75 k-points): 58 s (bands at 2 k-points) and 87 s (bands at 3 k-points) on 16 vCPUs (AMD EPYC).", "Our DFT code, HSE06 single point (8 atoms, 75 k-points): 43 s on 16 vCPUs (AMD EPYC).", "Our DFT code, r²SCAN single point with band energies (8 atoms, 5×5×5 k-mesh, bands at 4 k-points): 13 s on 4 vCPUs (AMD EPYC).", "Our DFT code, r²SCAN DFPT permittivity and Born charges with their ground state (8 atoms, 4×4×4 k-mesh): 3.9 min on 16 vCPUs (AMD EPYC).", "Our DFT code, r²SCAN DFPT Γ-point phonons with their ground state (8 atoms, 4×4×4 k-mesh): 9.1 min on 16 vCPUs (AMD EPYC).", "pydefect, finite-size charge corrections, 9 runs: 2 to 3 s each on 4 vCPUs (AMD EPYC), summing to 23 s.", "Its runs, timed or not, include those on the perfect crystal, and any on an element, but not those behind its hull of competing phases."]}}